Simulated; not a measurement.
{"formula": "Sn4SbAs5", "space_group": "I4/mmm", "property": "relaxed structure and formation energy", "method": {"name": "r²SCAN", "program": "dft", "known_error": "On compounds other than oxides and halides in our tests, it missed measured formation enthalpies by 0.06 eV per atom and volumes by 1.6% on average. Its competing phases and elements may have used any of our builds. Put on one zero, their energies agreed within 0.13 meV per atom in nine of ten, but about one magnetic run in fifty ended in another state."}, "notes": ["A learned potential took the relaxation's first steps, and DFT finished it. No distortion of lower symmetry was looked for, except any that an order of spins or orbitals brings, so the crystal may be unstable against one.", "The values with spin–orbit coupling rest on a further run, with no atom moved. All the others leave it out.", "The hull is built from a list of measured and predicted phases of these elements, in the same method. Most of those were relaxed by a learned potential and then loosely by DFT, which in a few left the potential's cell as it was.", "The states at the Fermi level are averaged over about 0.1 eV.", "A label such as Sn1 counts that element's sites, in the structure's order.", "Our list of phases has no other structure of this formula, so none was compared.", "r²SCAN puts grey tin, the reference for Sn, about 0.1 eV per atom too far below white tin, the metal (against the real difference in Mehl et al., arXiv:2010.07168). So a metal's formation energy can be about 0.1 eV too high for each Sn atom, as our fit to measured intermetallics also finds, with a wide scatter. That changes its energy above the hull only where elemental Sn is a competing phase."], "structure": {"cell": {"a": 4.08, "c": 28.746}, "sites": [["Sn", "4e", 0, 0, 0.2003], ["Sn", "4e", 0, 0, 0.3999], ["Sb", "2a", 0, 0, 0], ["As", "2b", 0, 0, 0.5], ["As", "4e", 0, 0, 0.1001], ["As", "4e", 0, 0, 0.2999]], "relaxed_in": "r²SCAN", "before_relaxation": {"source": "a calculated one from the Alexandria database", "space_group": "I4/mmm", "cell": {"a": 4.127, "c": 28.841}, "sites": [["Sn", "4e", 0, 0, 0.1999], ["Sn", "4e", 0, 0, 0.4003], ["Sb", "2a", 0, 0, 0], ["As", "2b", 0, 0, 0.5], ["As", "4e", 0, 0, 0.0996], ["As", "4e", 0, 0, 0.3002]]}}, "values": {"formation_energy_eV_per_atom": -0.019, "energy_above_hull_meV_per_atom": 43, "cohesive_energy_eV_per_atom": 3.01, "band_gap_eV": 0.0, "states_at_fermi_level_per_eV_per_atom": 0.35, "unenhanced_sommerfeld_coefficient_mJ_per_K2_per_mol_of_atoms": 0.82, "density_g_per_cm3": 6.74, "volume_Å3_per_atom": 23.92, "magnetic_order": "none", "formation_energy_with_spin_orbit_eV_per_atom": -0.014, "band_gap_with_spin_orbit_eV": 0.0, "states_at_fermi_level_with_spin_orbit_per_eV_per_atom": 0.35, "dimensions_of_bonding": 3, "is_polar": false, "nearest_neighbours_Å": {"Sn–As": 2.86, "Sb–As": 2.88}, "neighbours": {"Sn1": "6 As (1 at 2.86 and 5 at 2.88 Å) [SnAs₆ octahedron]", "Sn2": "6 As (1 at 2.87 and 5 at 2.88 Å) [SnAs₆ octahedron]", "Sb": "6 As at 2.88 Å [SbAs₆ octahedron]", "As1": "2 Sn at 2.88 Å and 4 Sb at 2.88 Å", "As2": "1 Sb at 2.88 Å and 5 Sn at 2.88 Å", "As3": "6 Sn (1 at 2.86, 1 at 2.87 and 4 at 2.88 Å)"}, "lowest_mixture_of_other_formulas": [{"formula": "SnAs", "space_group": "C2/m", "share_of_atoms": 0.6, "formation_energy_eV_per_atom": -0.077, "structure_is_by_analogy": true}, {"formula": "SnAs2", "space_group": "Pbam", "share_of_atoms": 0.3, "formation_energy_eV_per_atom": -0.054, "structure_is_by_analogy": true}, {"formula": "Sb", "share_of_atoms": 0.1}], "energy_above_that_mixture_meV_per_atom": 43}, "notes_on_the_results": {"notes": ["Through its 6 As, Sn1 shares edges with 12 Sn, and corners with 5 Sn (Sn–As–Sn 180°) and 1 Sb. Through its 6 As, Sn2 shares edges with 8 Sn and 4 Sb, and corners with 6 Sn (Sn–As–Sn 180°). Through its 6 As, Sb shares edges with 8 Sn and 4 Sb, and corners with 2 Sn and 4 Sb (Sb–As–Sb 180°).", "The formation energy is relative to grey Sn, rhombohedral Sb and black As (not its usual form).", "No moments survive from a start with parallel spins."]}, "run_times": {"relaxation_and_ground_state": ["The learned potential PET-MAD, first guess at the structure, which DFT may not use (10 atoms): 12 s on 4 vCPUs (AMD EPYC).", "r²SCAN single point, 4 runs (10 atoms): from 8 s (144 k-points, light settings) to 14 s (400 k-points) on 4 vCPUs, summing to 46 s.", "r²SCAN relaxation, 2 runs (10 atoms, 4 steps): 8 s (243 k-points) and 10 s (400 k-points) on 16 vCPUs (AMD EPYC).", "r²SCAN single point with band energies (10 atoms, 200 k-points, bands at 106 k-points): 8 s on 16 vCPUs (AMD EPYC).", "r²SCAN single point with density of states (10 atoms, 81 k-points, 648-point k-mesh for the density of states): 15 s on 4 vCPUs (AMD EPYC).", "r²SCAN+SOC single point with density of states (10 atoms, 81 k-points, 648-point k-mesh for the density of states): 18 s on 16 vCPUs (AMD EPYC).", "Together these used 17 vCPU-minutes."]}}